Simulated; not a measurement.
{"material": "In₀.₃₁₂₅Al₀.₁₈₇₅Ga₀.₅P/Ge on Ge(110)", "family": "junctions between semiconductors of different families", "design": {"substrate": "Ge", "face": "110", "first": "In0.3125Al0.1875Ga0.5P", "second": "Ge"}, "junction": "In₀.₃₁₂₅Al₀.₁₈₇₅Ga₀.₅P/Ge on Ge(110)", "substrate": "Ge", "face": "110", "method": "VASP. Each layer is strained to the substrate's lattice and relaxed in r²SCAN+rVV10. Its band edges are HSE06's, plus the shift that spin–orbit coupling gives the valence edge in r²SCAN. A superlattice of the two, relaxed in r²SCAN, lines them up. An alloy's conduction edge is the centre of its lowest unfolded valley. Its valence edge comes from the centre of its cell's three top levels, split again by the standard three-band formula, with its parents' calculated splitting under this strain and the cell's own strength of spin–orbit coupling.", "check_against_measurements": {"summary": "Against 14 measured junctions between families, the barrier for holes missed by 0.38 eV on average and by up to 0.75. Ten have germanium or its tin alloy as one side, six of them from one laboratory, and all ten steps came out too large in size. Only two join a III–V to a II–VI, and both came out about 0.2 eV too small. The other two, with silicon and copper chloride, came out 0.6 eV too small, and silicon-rich layers were left out of these rules after that was seen. Ten were measured on (001), where the offset depends on the interface's make-up, and all were calculated on (110). Barriers for electrons missed by 0.34 on average, their changes were no better than predicting none, and the gaps weren't scored.", "properties": {"barrier for holes": {"bar": "missed, with values 0.38 eV off on average against a bar of 0.34, though its error in a change is 0.17 where predicting no change has 0.49", "least_change_taken_as_resolved": "0.65 eV"}}, "failed": {"barrier for electrons": "an error in a change of 0.34 eV, against a bar of 0.17 and 0.33 for predicting no change"}}, "limits": "The atoms are at rest and the interfaces abrupt. Each layer is taken as coherent and uniform, whether or not it could be grown so. This method's gaps are mostly too small, by up to about 0.3 eV in cubic III–V compounds, 0.5 in cubic II–VI ones and 0.9 in ZnO, so it can close a narrow gap that is really open. Real interfaces between families mix and dope each other, which is left out. Against the centre of the top levels in cells of 256 atoms, in r²SCAN without spin–orbit coupling, an alloy's valence edge was mostly within 0.04 eV, but up to 0.12 too low in alloys of very unlike anions, whose highest, partly localised level lay up to 0.18 above it. The small cell also mixes the valleys, so the conduction edge can lie 0.3 eV above the cell's lowest level, and is then uncertain by about 0.1.", "definition": "A barrier is the step in energy that a carrier meets in passing from the first layer into the second, as the mean of the superlattice's two interfaces. For electrons it is the second layer's conduction edge less the first's, and for holes the first layer's valence edge less the second's.", "barriers_eV": {"HSE06": {"electrons": -0.367, "holes": -1.034}, "HSE06 with spin–orbit coupling": {"electrons": -0.367, "holes": -1.122}}, "alignment_as_calculated": "of type I, with both carriers in the second layer, though its smaller barrier is near enough to zero for the method's error to change the type", "first_layer": {"material": "In0.3125Al0.1875Ga0.5P", "cell": "one special quasirandom structure of 32 atoms", "unstrained_a_by_Vegards_law_A": 5.581, "mean_strain_in_plane_percent": 1.24, "strain_along_growth_axis_percent": -0.81, "mean_tensile_stress_in_plane_GPa": 2.2, "mean_bond_lengths_A": {"Al–P": 2.39, "Ga–P": 2.384, "In–P": 2.535}, "band_gap_eV": {"HSE06": 2.213, "HSE06 with spin–orbit coupling": 2.205}, "HSE06_valleys_above_conduction_edge_eV": {"X": [0.0, 0.01, 0.0], "Δ": [0.04, 0.04, 0.02], "Γ": [0.02], "L": [0.05, 0.09, 0.24, 0.26]}, "splitting_of_top_two_valence_bands_from_its_parents_under_this_strain_eV": 0.114, "small_cells_own_highest_level_above_the_valence_edge_eV": 0.026, "structure_before_relaxing": {"cell_A": [[7.99, 0.0, 0.0], [0.0, 11.3, 0.0], [0.0, 0.0, 7.835]], "symbols": ["In", "P", "Ga", "P", "Ga", "P", "Ga", "P", "In", "P", "Ga", "P", "In", "P", "Al", "P", "Ga", "P", "Ga", "P", "Ga", "P", "Al", "P", "In", "P", "In", "P", "Ga", "P", "Al", "P"], "positions_A": [[0.0, 0.0, 0.979], [0.0, 1.412, 2.938], [1.998, 2.825, 2.938], [1.998, 4.238, 0.979], [0.0, 0.0, 4.897], [0.0, 1.412, 6.855], [1.998, 2.825, 6.855], [1.998, 4.238, 4.897], [0.0, 5.65, 0.979], [0.0, 7.062, 2.938], [1.998, 8.475, 2.938], [1.998, 9.888, 0.979], [0.0, 5.65, 4.897], [0.0, 7.062, 6.855], [1.998, 8.475, 6.855], [1.998, 9.888, 4.897], [3.995, 0.0, 0.979], [3.995, 1.412, 2.938], [5.993, 2.825, 2.938], [5.993, 4.238, 0.979], [3.995, 0.0, 4.897], [3.995, 1.412, 6.855], [5.993, 2.825, 6.855], [5.993, 4.238, 4.897], [3.995, 5.65, 0.979], [3.995, 7.062, 2.938], [5.993, 8.475, 2.938], [5.993, 9.888, 0.979], [3.995, 5.65, 4.897], [3.995, 7.062, 6.855], [5.993, 8.475, 6.855], [5.993, 9.888, 4.897]]}, "structure_after_relaxing": {"cell_A": [[7.99, 0.0, 0.0], [0.0, 11.3, 0.0], [0.0, 0.0, 7.829]], "symbols": ["In", "P", "Ga", "P", "Ga", "P", "Ga", "P", "In", "P", "Ga", "P", "In", "P", "Al", "P", "Ga", "P", "Ga", "P", "Ga", "P", "Al", "P", "In", "P", "In", "P", "Ga", "P", "Al", "P"], "positions_A": [[0.02, 0.008, 0.965], [-0.0, 1.477, 3.036], [2.029, 2.76, 2.971], [1.998, 4.043, 0.969], [0.017, 0.033, 4.904], [0.01, 1.5, 6.745], [2.031, 2.756, 6.819], [2.101, 4.156, 4.908], [0.018, 5.616, 0.957], [0.106, 7.163, 2.936], [2.039, 8.522, 2.975], [2.111, 9.837, 0.982], [0.014, 5.616, 4.914], [-0.006, 7.259, 6.849], [2.028, 8.519, 6.82], [2.001, 9.949, 4.898], [3.977, 0.012, 0.968], [3.993, 1.374, 2.939], [5.959, 2.767, 2.972], [5.993, 4.068, 0.979], [3.982, 0.022, 4.906], [3.984, 1.393, 6.851], [5.961, 2.768, 6.821], [5.883, 4.183, 4.898], [3.978, 5.611, 0.954], [3.898, 7.044, 3.036], [5.962, 8.512, 2.97], [5.881, 9.921, 0.884], [3.973, 5.615, 4.905], [3.994, 7.134, 6.737], [5.956, 8.531, 6.812], [5.994, 10.033, 4.983]]}}, "second_layer": {"material": "Ge", "cell": "four atoms", "unstrained_a_by_Vegards_law_A": 5.65, "mean_strain_in_plane_percent": 0.0, "strain_along_growth_axis_percent": -0.0, "mean_tensile_stress_in_plane_GPa": -0.1, "mean_bond_lengths_A": {"Ge–Ge": 2.447}, "band_gap_eV": {"HSE06": 0.812, "HSE06 with spin–orbit coupling": 0.716}, "HSE06_valleys_above_conduction_edge_eV": {"L": [-0.0, -0.0, 0.0, 0.0], "Γ": [0.09], "Δ": [0.24, 0.24, 0.24], "X": [0.44, 0.44, 0.44]}, "r2SCAN_splitting_of_top_two_valence_bands_eV": 0.0, "structure_before_relaxing": {"cell_A": [[3.995, 0.0, 0.0], [0.0, 5.65, 0.0], [0.0, 0.0, 3.995]], "symbols": ["Ge", "Ge", "Ge", "Ge"], "positions_A": [[0.0, 0.0, 0.999], [0.0, 1.412, 2.996], [1.998, 2.825, 2.996], [1.998, 4.238, 0.999]]}, "structure_after_relaxing": {"cell_A": [[3.995, 0.0, 0.0], [0.0, 5.65, 0.0], [0.0, 0.0, 3.995]], "symbols": ["Ge", "Ge", "Ge", "Ge"], "positions_A": [[0.0, 0.0, 0.999], [0.0, 1.412, 2.996], [1.998, 2.825, 2.996], [1.998, 4.238, 0.999]]}}, "superlattice_before_relaxing": {"cell_A": [[7.99, 0.0, 0.0], [0.0, 11.3, 0.0], [0.0, 0.0, 31.638]], "symbols": ["In", "P", "Ga", "P", "Ga", "P", "Ga", "P", "In", "P", "Ga", "P", "In", "P", "Al", "P", "Ga", "P", "Ga", "P", "Ga", "P", "Al", "P", "In", "P", "In", "P", "Ga", "P", "Al", "P", "In", "P", "Ga", "P", "Ga", "P", "Ga", "P", "In", "P", "Ga", "P", "In", "P", "Al", "P", "Ga", "P", "Ga", "P", "Ga", "P", "Al", "P", "In", "P", "In", "P", "Ga", "P", "Al", "P", "Ge", "Ge", "Ge", "Ge", "Ge", "Ge", "Ge", "Ge", "Ge", "Ge", "Ge", "Ge", "Ge", "Ge", "Ge", "Ge", "Ge", "Ge", "Ge", "Ge", "Ge", "Ge", "Ge", "Ge", "Ge", "Ge", "Ge", "Ge", "Ge", "Ge", "Ge", "Ge", "Ge", "Ge", "Ge", "Ge", "Ge", "Ge", "Ge", "Ge", "Ge", "Ge", "Ge", "Ge", "Ge", "Ge", "Ge", "Ge", "Ge", "Ge", "Ge", "Ge", "Ge", "Ge", "Ge", "Ge", "Ge", "Ge", "Ge", "Ge", "Ge", "Ge", "Ge", "Ge"], "positions_A": [[0.02, 0.008, 0.965], [7.99, 1.477, 3.036], [2.029, 2.76, 2.971], [1.998, 4.043, 0.969], [0.017, 0.033, 4.904], [0.01, 1.5, 6.745], [2.031, 2.756, 6.819], [2.101, 4.156, 4.908], [0.018, 5.616, 0.957], [0.106, 7.163, 2.936], [2.039, 8.522, 2.975], [2.111, 9.837, 0.982], [0.014, 5.616, 4.914], [7.984, 7.259, 6.849], [2.028, 8.519, 6.82], [2.001, 9.949, 4.898], [3.977, 0.012, 0.968], [3.993, 1.374, 2.939], [5.959, 2.767, 2.972], [5.993, 4.068, 0.979], [3.982, 0.022, 4.906], [3.984, 1.393, 6.851], [5.961, 2.768, 6.821], [5.883, 4.183, 4.898], [3.978, 5.611, 0.954], [3.898, 7.044, 3.036], [5.962, 8.512, 2.97], [5.881, 9.921, 0.884], [3.973, 5.615, 4.905], [3.994, 7.134, 6.737], [5.956, 8.531, 6.812], [5.994, 10.033, 4.983], [0.02, 0.008, 8.794], [7.99, 1.477, 10.865], [2.029, 2.76, 10.8], [1.998, 4.043, 8.797], [0.017, 0.033, 12.733], [0.01, 1.5, 14.574], [2.031, 2.756, 14.648], [2.101, 4.156, 12.737], [0.018, 5.616, 8.785], [0.106, 7.163, 10.765], [2.039, 8.522, 10.804], [2.111, 9.837, 8.811], [0.014, 5.616, 12.743], [7.984, 7.259, 14.678], [2.028, 8.519, 14.649], [2.001, 9.949, 12.726], [3.977, 0.012, 8.797], [3.993, 1.374, 10.768], [5.959, 2.767, 10.801], [5.993, 4.068, 8.808], [3.982, 0.022, 12.735], [3.984, 1.393, 14.679], [5.961, 2.768, 14.649], [5.883, 4.183, 12.726], [3.978, 5.611, 8.783], [3.898, 7.044, 10.864], [5.962, 8.512, 10.799], [5.881, 9.921, 8.713], [3.973, 5.615, 12.734], [3.994, 7.134, 14.566], [5.956, 8.531, 14.641], [5.994, 10.033, 12.812], [7.99, 0.0, 16.656], [7.99, 1.412, 18.654], [1.998, 2.825, 18.654], [1.998, 4.238, 16.656], [7.99, 0.0, 20.652], [7.99, 1.412, 22.649], [1.998, 2.825, 22.649], [1.998, 4.238, 20.652], [7.99, 0.0, 24.647], [7.99, 1.412, 26.644], [1.998, 2.825, 26.644], [1.998, 4.238, 24.647], [7.99, 0.0, 28.642], [7.99, 1.412, 30.639], [1.998, 2.825, 30.639], [1.998, 4.238, 28.642], [7.99, 5.65, 16.656], [7.99, 7.062, 18.654], [1.998, 8.475, 18.654], [1.998, 9.888, 16.656], [7.99, 5.65, 20.652], [7.99, 7.062, 22.649], [1.998, 8.475, 22.649], [1.998, 9.888, 20.652], [7.99, 5.65, 24.647], [7.99, 7.062, 26.644], [1.998, 8.475, 26.644], [1.998, 9.888, 24.647], [7.99, 5.65, 28.642], [7.99, 7.062, 30.639], [1.998, 8.475, 30.639], [1.998, 9.888, 28.642], [3.995, 0.0, 16.656], [3.995, 1.412, 18.654], [5.993, 2.825, 18.654], [5.993, 4.238, 16.656], [3.995, 0.0, 20.652], [3.995, 1.412, 22.649], [5.993, 2.825, 22.649], [5.993, 4.238, 20.652], [3.995, 0.0, 24.647], [3.995, 1.412, 26.644], [5.993, 2.825, 26.644], [5.993, 4.238, 24.647], [3.995, 0.0, 28.642], [3.995, 1.412, 30.639], [5.993, 2.825, 30.639], [5.993, 4.238, 28.642], [3.995, 5.65, 16.656], [3.995, 7.062, 18.654], [5.993, 8.475, 18.654], [5.993, 9.888, 16.656], [3.995, 5.65, 20.652], [3.995, 7.062, 22.649], [5.993, 8.475, 22.649], [5.993, 9.888, 20.652], [3.995, 5.65, 24.647], [3.995, 7.062, 26.644], [5.993, 8.475, 26.644], [5.993, 9.888, 24.647], [3.995, 5.65, 28.642], [3.995, 7.062, 30.639], [5.993, 8.475, 30.639], [5.993, 9.888, 28.642]]}, "superlattice_after_relaxing": {"cell_A": [[7.99, 0.0, 0.0], [0.0, 11.3, 0.0], [0.0, 0.0, 31.638]], "symbols": ["In", "P", "Ga", "P", "Ga", "P", "Ga", "P", "In", "P", "Ga", "P", "In", "P", "Al", "P", "Ga", "P", "Ga", "P", "Ga", "P", "Al", "P", "In", "P", "In", "P", "Ga", "P", "Al", "P", "In", "P", "Ga", "P", "Ga", "P", "Ga", "P", "In", "P", "Ga", "P", "In", "P", "Al", "P", "Ga", "P", "Ga", "P", "Ga", "P", "Al", "P", "In", "P", "In", "P", "Ga", "P", "Al", "P", "Ge", "Ge", "Ge", "Ge", "Ge", "Ge", "Ge", "Ge", "Ge", "Ge", "Ge", "Ge", "Ge", "Ge", "Ge", "Ge", "Ge", "Ge", "Ge", "Ge", "Ge", "Ge", "Ge", "Ge", "Ge", "Ge", "Ge", "Ge", "Ge", "Ge", "Ge", "Ge", "Ge", "Ge", "Ge", "Ge", "Ge", "Ge", "Ge", "Ge", "Ge", "Ge", "Ge", "Ge", "Ge", "Ge", "Ge", "Ge", "Ge", "Ge", "Ge", "Ge", "Ge", "Ge", "Ge", "Ge", "Ge", "Ge", "Ge", "Ge", "Ge", "Ge", "Ge", "Ge"], "positions_A": [[0.027, -0.053, 0.991], [7.993, 1.351, 3.102], [2.035, 2.617, 3.008], [1.999, 3.961, 1.039], [0.02, -0.094, 4.959], [0.014, 1.379, 6.796], [2.035, 2.638, 6.839], [2.106, 4.038, 4.93], [0.02, 5.532, 0.957], [0.109, 7.046, 2.968], [2.043, 8.389, 3.01], [2.102, 9.758, 1.045], [0.017, 5.496, 4.944], [7.99, 7.133, 6.886], [2.032, 8.393, 6.84], [2.005, 9.827, 4.927], [3.975, -0.065, 0.989], [3.999, 1.236, 2.997], [5.961, 2.624, 3.012], [5.994, 3.995, 1.066], [3.988, -0.107, 4.956], [3.99, 1.277, 6.885], [5.968, 2.65, 6.839], [5.887, 4.064, 4.921], [3.978, 5.535, 0.989], [3.901, 6.925, 3.097], [5.964, 8.384, 2.98], [5.895, 9.845, 0.911], [3.979, 5.495, 4.957], [4.0, 7.012, 6.789], [5.964, 8.405, 6.834], [5.999, 9.903, 5.003], [0.025, -0.114, 8.843], [7.993, 1.355, 10.921], [2.035, 2.632, 10.797], [2.003, 3.927, 8.812], [0.022, -0.086, 12.803], [0.013, 1.384, 14.674], [2.014, 2.734, 14.692], [2.099, 4.025, 12.715], [0.022, 5.501, 8.83], [0.11, 7.052, 10.815], [2.043, 8.409, 10.805], [2.115, 9.718, 8.818], [0.02, 5.479, 12.779], [7.989, 7.098, 14.743], [2.016, 8.407, 14.633], [2.003, 9.826, 12.719], [3.984, -0.113, 8.818], [3.999, 1.244, 10.787], [5.962, 2.64, 10.789], [5.999, 3.953, 8.816], [3.983, -0.094, 12.767], [3.984, 1.358, 14.67], [5.976, 2.712, 14.631], [5.89, 4.063, 12.687], [3.984, 5.495, 8.837], [3.902, 6.933, 10.924], [5.966, 8.402, 10.819], [5.888, 9.8, 8.729], [3.972, 5.48, 12.783], [3.994, 7.007, 14.634], [5.973, 8.409, 14.673], [5.998, 9.911, 12.842], [7.988, 0.06, 16.636], [7.986, 1.544, 18.596], [1.991, 2.966, 18.626], [1.996, 4.304, 16.579], [7.986, 0.127, 20.597], [7.986, 1.537, 22.597], [1.994, 2.948, 22.632], [1.992, 4.361, 20.635], [7.986, 0.129, 24.594], [7.987, 1.543, 26.584], [1.991, 2.96, 26.648], [1.993, 4.361, 24.633], [7.985, 0.126, 28.564], [7.994, 1.495, 30.561], [2.012, 2.859, 30.602], [2.0, 4.381, 28.659], [7.983, 5.73, 16.666], [7.988, 7.194, 18.632], [1.994, 8.615, 18.626], [2.006, 9.941, 16.574], [7.987, 5.776, 20.622], [7.986, 7.194, 22.613], [1.995, 8.606, 22.634], [1.994, 10.013, 20.631], [7.986, 5.772, 24.599], [7.984, 7.175, 26.592], [1.99, 8.592, 26.645], [1.993, 10.014, 24.642], [7.984, 5.792, 28.599], [7.986, 7.179, 30.596], [2.015, 8.567, 30.635], [1.997, 10.023, 28.646], [3.994, 0.068, 16.652], [3.994, 1.557, 18.605], [5.993, 2.973, 18.618], [5.994, 4.288, 16.553], [3.991, 0.13, 20.604], [3.99, 1.534, 22.612], [5.987, 2.948, 22.633], [5.99, 4.361, 20.633], [3.989, 0.131, 24.619], [3.99, 1.549, 26.617], [5.991, 2.958, 26.654], [5.987, 4.361, 24.637], [3.993, 0.13, 28.604], [3.982, 1.42, 30.67], [5.972, 2.855, 30.639], [5.982, 4.368, 28.676], [4.001, 5.725, 16.63], [3.993, 7.197, 18.603], [5.991, 8.614, 18.645], [5.98, 9.938, 16.602], [3.99, 5.773, 20.598], [3.99, 7.189, 22.597], [5.986, 8.605, 22.634], [5.988, 10.015, 20.64], [3.989, 5.774, 24.591], [3.992, 7.186, 26.58], [5.991, 8.593, 26.62], [5.987, 10.017, 24.63], [3.994, 5.789, 28.573], [3.995, 7.143, 30.584], [5.971, 8.572, 30.579], [5.987, 10.021, 28.607]]}, "run_times": ["r²SCAN+rVV10 relaxation of a strained layer in VASP, 2 runs (4 to 32 atoms): 65 to 1,980 s each on 16 vCPUs (AMD EPYC, Intel Xeon).", "r²SCAN and HSE06 levels of a strained layer in VASP, 2 runs (4 to 32 atoms): 246 to 1,987 s each on 16 vCPUs (AMD EPYC, Intel Xeon).", "r²SCAN levels of a strained layer, without and with spin–orbit coupling, in VASP, 2 runs (4 to 32 atoms): 62 to 733 s each on 16 vCPUs (AMD EPYC, Intel Xeon).", "r²SCAN relaxation of the superlattice in VASP (128 atoms): 2,465 s on 60 vCPUs (AMD EPYC)."]}